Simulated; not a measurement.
{"series": "MoCl4* + Si* → MoCl3* + SiCl*, on the clean faces of conductors", "what_changes": "the face", "about": "These values are gathered from the members' own records, and the series may have further members that aren't given here. A pair of members is compared in the methods that have both. The methods disagree on it if two put it in opposite orders, each by more than any stated margin, and it's otherwise too close to tell if one is within that margin. Signs are counted likewise. A percentage is null where the mean size is within the margin. Agreement between methods doesn't show that they're right.", "quantities": [{"quantity": "the reaction's energy, in eV", "methods_and_checks": ["Plane-wave PAW DFT. rev-vdW-DF2 made the structures and vibrations, from starts that learned potentials proposed, and r²SCAN+rVV10, optB88-vdW and RPBE are single points on those structures. optB88-vdW is close kin to rev-vdW-DF2, so their agreement shows little, and RPBE has no dispersion, so it binds large fragments too weakly. A star marks what is adsorbed. Each fragment is alone in its cell on a clean face, where a film that grows is crowded and rough. Energies are electronic, with no zero-point energy unless they say so. Against 9 binding energies of H, O and small molecules on Ru, Rh and Ir, derived from measurements, the mean absolute error was 0.33 eV (29% of the mean size) in rev-vdW-DF2, 0.49 (43%) in r²SCAN+rVV10, 0.33 (29%) in optB88-vdW and 0.29 (25%) in RPBE. In rev-vdW-DF2, all of them were too strong. RPBE's error is mostly that of NH₃ and two alkanes, which it binds too weakly or not at all. In rev-vdW-DF2, 7 differences between them of over 0.2 eV (0.61 on average) were 25% off, and 100% had the right sign. So rev-vdW-DF2 missed our pass mark (0.2 eV and 25%, with differences under 50% off and 85% right in sign). Trends between faces are barely tested. No measured case had a halogen, a precursor or a large ligand, or was on Mo or a compound. In all 26 whole reactions that were checked against tabulated enthalpies (of metal halides, carbonyls and RuO₄), all four methods put the way from the gaseous precursor to the film too far uphill, by a mean 1.6 to 1.9 eV a molecule (47% to 57% of the mean size). Their spread doesn't show this error, and how it's shared among the steps is unknown."], "members": [{"member": "Mo(110)", "rev-vdW-DF2": 1.09, "r²SCAN+rVV10": 1.15, "optB88-vdW": 1.07, "RPBE": 0.51}, {"member": "Mo(111)", "rev-vdW-DF2": -0.81, "r²SCAN+rVV10": -0.79, "optB88-vdW": -0.7, "RPBE": -1.21}, {"member": "Mo₃Si(110)", "rev-vdW-DF2": -0.32, "r²SCAN+rVV10": -0.39, "optB88-vdW": -0.33, "RPBE": -0.55}, {"member": "Mo₅Si₃(110)", "note": "MoCl4* is 0.79 eV higher in rev-vdW-DF2 in the lowest pose found with no bond past the usual limit.", "rev-vdW-DF2": -1.21, "r²SCAN+rVV10": -1.28, "optB88-vdW": -1.3, "RPBE": -1.35}, {"member": "hexagonal MoSi₂(10-11)", "note": "MoCl4* moves an atom of the slab by 0.96 Å, so it doesn't simply lie on the face as that was cut. MoCl3* moves an atom of the slab by 0.91 Å, so it doesn't simply lie on the face as that was cut.", "rev-vdW-DF2": -0.85, "r²SCAN+rVV10": -0.74, "optB88-vdW": -0.88, "RPBE": -0.85}, {"member": "tetragonal MoSi₂(110)", "rev-vdW-DF2": 0.81, "r²SCAN+rVV10": 0.67, "optB88-vdW": 0.79, "RPBE": 0.39}, {"member": "tetragonal MoSi₂(112)", "note": "SiCl* moves distant atoms of the slab by up to 0.44 Å, so its energy may include a change of the face itself.", "rev-vdW-DF2": -1.53, "r²SCAN+rVV10": -1.62, "optB88-vdW": -1.38, "RPBE": -1.67}]}, {"quantity": "the barrier, as the rise from the reactants to the highest of them, the top and the products, in eV"}]}